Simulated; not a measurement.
{"formula": "Ba3SiSe5", "space_group": "Pnma", "property": "orbital make-up of the electronic states", "method": {"name": "r²SCAN+rVV10, with Löwdin's projections of the states", "program": "our DFT code", "known_error": "In our tests on 61 crystals, our DFT code and VASP agreed within 0.05 eV on a centre and 1 point on a share nine times in ten, but another choice of orbitals often changes a share by 10 to 60% of itself, and typically moves a centre by 0.1 eV, or by 0.3 for an early metal's d and 0.7 for a metal's p."}, "notes": ["Our DFT code projects the states on free atoms' orbitals, made orthogonal by Löwdin's method, and our own script averages over energy, so counts and shares are approximate.", "A shell's centre is the mean energy of the middle 80% of its filled states, over all its element's atoms, and its marks are the means around their 10% and 90% points. Its count includes its share of the bonds, so a formally empty shell has one too.", "Energies are from the valence-band top, and states are counted down to −17 eV. A shell may have gaps between its marks, so its centre is a mean and needn't be a level. Weight in a distant band can pull a mark far out, and the centre too.", "The shares of the highest filled and the lowest empty state are means over any states that are degenerate with them. Those within 0.3 eV can differ, since a flatter band nearby can outweigh that state.", "The rest of the states lies in shells that aren't named, such as most elements' outer s, or in no orbital, as between the atoms. At the lowest empty state it is so large that the named shells are a poor description. Most metals' empty p shells aren't projected on, so their neighbours' counts and shares take in part of that weight.", "The empty d shell of Ba is projected on for the shares, and not for the counts.", "The d shell of Ba is wide enough to take in part of the neighbours' states, so its weight in the filled states can be too high.", "These states are calculated without spin–orbit coupling, which would split Ba 5p and Se 4p.", "The remaining notes are on the crystal's structure and ground state.", "The gap in r²SCAN+rVV10 is typically 20 to 30% too narrow, by our tests."], "values": {"filled_shells": {"Ba 5p": {"electrons_per_atom": 6.0, "centre_eV": -12.55, "lower_mark_eV": -13.2, "upper_mark_eV": -11.8}, "Si 3p": {"electrons_per_atom": 2.4, "centre_eV": null, "lower_mark_eV": null, "upper_mark_eV": -3.5}, "Se 4p": {"electrons_per_atom": 5.1, "centre_eV": -1.88, "lower_mark_eV": -4.6, "upper_mark_eV": -0.4}}, "shares_within_0.3_eV_of_the_valence_band_top_percent": {"Se 4p": 87, "Ba 5d": 8, "Si 3p": 1, "the rest": 4}, "shares_within_0.3_eV_of_the_conduction_band_bottom_percent": {"Ba 5d": 41, "Se 4p": 20, "Si 3p": 2, "the rest": 37}, "shares_of_the_highest_filled_state_percent": {"Se 4p": 89, "Ba 5d": 7, "Si 3p": 1, "the rest": 3}, "shares_of_the_lowest_empty_state_percent": {"Ba 5d": 40, "Se 4p": 20, "the rest": 40}}, "structure": {"cell": {"a": 12.406, "b": 9.864, "c": 8.888}, "sites": [["Ba", "4c", 0.02, 0.25, 0.1125], ["Ba", "8d", 0.1819, 0.017, 0.5742], ["Si", "4c", 0.3996, 0.25, 0.8066], ["Se", "4c", 0.219, 0.25, 0.8482], ["Se", "4c", 0.2647, 0.25, 0.3157], ["Se", "4c", 0.498, 0.25, 0.0189], ["Se", "8d", 0.0558, 0.561, 0.1809]], "relaxed_in": "r²SCAN+rVV10", "starting_structure": "a calculated one from the Open Quantum Materials Database"}, "ground_state": {"method": "r²SCAN+rVV10", "program": "our DFT code", "energy_above_hull_meV_per_atom": 0, "magnetic_order": "none"}, "notes_on_the_results": {"notes": ["Part of Si 3p lies far down, among the s bands, which pull its lower mark down to −13.2 eV, and can pull its centre too, which comes out at −6.44 eV, so neither is given as a value.", "The highest energy at which Ba 5p holds most of the states is −11.86 eV, with no empty range between that and the next filled states."]}, "run_times": {"this_property": ["Our DFT code, r²SCAN+rVV10 single point with density of states, 2 runs (36 atoms, 3×3×3 k-mesh, 210-point k-mesh for the density of states): 2.0 to 2.5 min each on 16 vCPUs (AMD EPYC).", "Of these, the runs added for the analysis of the shells (methods run: r²SCAN+rVV10) used 32 vCPU-minutes.", "Of these, the runs added for the analysis of the band edges (methods run: r²SCAN+rVV10) used 39 vCPU-minutes.", "A calculation may also rest on runs that weren't added for it."]}}